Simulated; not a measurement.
{"title": "Further dissociation, on bare W(110): first WCl₅ dissociates at its bond to Cl; and in this step the fragment gives Cl to the face", "sort": "further dissociation", "process": "Steps of this sort occur in chemical vapour and atomic layer deposition. These molecules and this surface are one of many combinations that were calculated for comparison, and need not be a working process.", "equation": "WCl₄* → WCl₃* + Cl*", "notation": "A star marks what is bound to the surface.", "surface": "bare W(110), carrying the product of WCl₅ → WCl₄* + Cl*. Its W atom is bonded to four W of the face's own", "molecules": ["WCl₅, tungsten pentachloride"], "series": [{"series": "on several surfaces: first WCl₅ dissociates at its bond to Cl; and in this step the fragment gives Cl to the face", "what_changes": "the surface", "here": "bare W(110)"}, {"series": "on bare W(110): first MCl₅ dissociates at its bond to Cl; and in this step the fragment gives Cl to the face", "what_changes": "the central atom M", "here": "W"}, {"series": "on bare W(110): WCl₅ loses one Cl after another, the first as it arrives from the gas", "what_changes": "the number of ligands already lost", "here": 1}], "method": {"slab": "The slab was cut from the bulk crystal, with 4 atomic layers. The lowest 2 are held at the bulk's places. The cell has r²SCAN+rVV10's own lattice constants. For this record DFT relaxed all but the 32 held atoms of the slab's 70 (W₆₅Cl₅), in a periodic cell of 10.95 by 10.95 Å at 109° (1.13 nm²) that is 22.5 Å high.", "dft": "Plane-wave PAW DFT in our DFT code, with a cutoff of 510 eV (around which the plane waves fade out), a 3×3 mesh of k-points centred on Γ, Gaussian smearing of 0.2 eV and a dipole correction. Structures were converged on r²SCAN+rVV10's own forces, to 0.03 eV/Å unless a doubt says otherwise, by our optimiser, in which a learned potential only chooses the next point. Each energy is then a single point with a search for lower electronic states, magnetic ones included. The values in rev-vdW-DF2 and RPBE are such single points on r²SCAN+rVV10's structures, and not those methods' own minima or saddles. RPBE has no dispersion term, so can put a state that dispersion binds, as it does a large adsorbed molecule, far too high.", "search": "Paths were searched with the potential PET-MAD (PET-MAD-S 1.6, learned from r²SCAN without spin), with D3(BJ) added. From 12 choices of reacting atoms it relaxed 203 poses with the bonds half made, tried to climb from 25 of them to saddles, and drove the bonds from 20 other starts, and found 36 paths, repeats included. The choices were of these sorts: towards a W atom bonded to one Cl and eleven W; towards a W atom bonded to one Cl and ten W; towards a W atom bonded to ten W. A second learned potential made 148 further searches for saddles. The path that is given began as the second potential's proposal. 9 of the lowest paths were then tried in DFT. The record gives one that runs downhill from the gas if there is one, and otherwise the lowest, preferring those without side reactions. Each saddle has a negative curvature in DFT, and was followed down on both sides. A lower path, or another reaction altogether, may exist.", "zero_point_terms": "They are harmonic, from the vibrations of 7 atoms at and around the reacting bonds, with all the others held. Each is for r²SCAN+rVV10's own states, and needn't suit a method whose value is between others.", "warnings": "The optimiser's points go through the program's interface for dynamics, which can warn of a trajectory's energy whenever the search jumps to an unrelated structure. A real change of electronic state at a given structure shows against its single point, and is then listed as a doubt."}, "known_errors": ["This sort of step hasn't been checked against measurements. Where 17 of our saddles' energies from the gas were set against experiments, mostly for small molecules on silicon and metals, r²SCAN+rVV10 was off by 0.38 eV on average (70% of their mean size), and too low in 16. On the same structures the error was 0.30 eV (55%) in rev-vdW-DF2, 0.28 eV (51%) in RPBE.", "In 97 random steps of this kind, searched with one potential, a second search with twice the tries found a path more than 0.1 eV lower, or one with no barrier, in 16, where barriers averaged 0.9 eV. Three slower ones hadn't ended, and neither search can find a mechanism that wasn't among its routes.", "On our structures, mostly of non-metals, VASP's single points repeated 133 of r²SCAN+rVV10's barriers to 0.008 eV on average (1% of their mean size), and 159 reaction energies to 0.012 eV (1%). A finer k-mesh moved such values by under 0.01 eV on average (under 1%), and by 0.17 eV at most.", "Energies are electronic ones, extrapolated to no smearing, with no zero-point, thermal or entropy terms and no spin–orbit coupling. They hold for this slab and coverage, and the slab's size wasn't varied for this case."], "doubts": ["Some of these results are doubtful; see the notes after them."], "reacting_bonds": {"site_and_mechanism": "towards a W atom bonded to one Cl and ten W", "bonds_to_break": ["W65–Cl68"]}, "outcome": "One saddle was found on the path.", "values": [{"quantity": "barrier", "definition": "The energy of the saddle less that of the surface before the step.", "eV": {"r²SCAN+rVV10": 0.0, "rev-vdW-DF2": 0.01, "RPBE": 0.01}, "agreement": "The slab's 2 methods with dispersion span 0.01 eV.", "zero_point_term_to_add_eV": {"r²SCAN+rVV10": 0.0}}, {"quantity": "reverse barrier, with further reactions", "definition": "The energy of the saddle less that of the path's end. It isn't that of the equation as written, since other bonds have changed too (in the path's end, W65–Cl66 parted).", "eV": {"r²SCAN+rVV10": 1.58, "rev-vdW-DF2": 1.49, "RPBE": 1.58}, "agreement": "The slab's 2 methods with dispersion span 0.09 eV, or 6% of r²SCAN+rVV10's value.", "zero_point_term_to_add_eV": {"r²SCAN+rVV10": -0.01}}, {"quantity": "reaction energy, with further reactions", "definition": "The energy of the path's end less that of the surface before the step. It's negative where the step releases energy. The product is the minimum in which this path ends, and may not be the lowest. It isn't that of the equation as written, since other bonds have changed too (in the path's end, W65–Cl66 parted).", "eV": {"r²SCAN+rVV10": -1.58, "rev-vdW-DF2": -1.48, "RPBE": -1.57}, "agreement": "The slab's 2 methods with dispersion agree on the sign, and span 0.10 eV, or 6% of r²SCAN+rVV10's value. RPBE, without dispersion, has the same sign as r²SCAN+rVV10.", "zero_point_term_to_add_eV": {"r²SCAN+rVV10": 0.01}}, {"quantity": "reaction energy to the lowest product found", "definition": "The same equation's energy, to the lowest product of a separate search over sites and conformers, which a learned potential proposed and DFT relaxed. No path to that product was calculated. This case's series take this value. Its route or site, before it relaxed: towards a W atom bonded to one Cl and eleven W. In it W65 is bonded to Cl66, Cl69, W56, Cl68, W52, W51 and W55; Cl70 is bonded to W55, W54 and W59.", "eV": {"r²SCAN+rVV10": 0.07, "rev-vdW-DF2": 0.16, "RPBE": 0.15}, "agreement": "The slab's 2 methods with dispersion agree on the sign, and span 0.09 eV. RPBE, without dispersion, has the same sign as r²SCAN+rVV10."}], "notes": ["No rate is given, since the barrier or the vibrations that were calculated don't support one."], "states": {"about": "All of these are r²SCAN+rVV10's, unless a key names another method. An atom's number is its place in the cell, and a bonded neighbour is any atom within about 1.3 times the sum of the covalent radii, which at a saddle can be a mere contact. Energies count from the surface before the step, with any arriving gas far away. An imaginary wavenumber is from DFT's curvature along a direction that the optimiser's model gave, so its size is a lower limit. A d band's centre is taken from 10 eV below the Fermi level to 5 eV above. The dipole is the whole cell's, and is positive where its positive end is on top.", "in_order": [{"state": "the surface before the step", "is": "a minimum", "energy_eV": 0.0, "lengths_Å": {"W65–Cl68": 2.65}, "bonded_neighbours_Å": {"W65": "Cl69 2.38, Cl70 2.38, Cl66 2.58, Cl68 2.65, W56 2.59, W51 2.60, W55 3.00, W52 3.01", "Cl68": "W56 2.55, W65 2.65, W53 2.69"}, "bader_charges_e": {"W65": 0.84, "Cl68": -0.61}, "work_function_eV": 4.51, "d_band_centres_from_the_fermi_level_eV": {"W65": -0.58}, "dipole_e_Å": 0.36}, {"state": "the path's start", "is": "a minimum", "energy_eV": 0.0, "lengths_Å": {"W65–Cl68": 2.65}}, {"state": "the saddle", "is": "a saddle", "energy_eV": 0.0, "lengths_Å": {"W65–Cl68": 2.79}, "imaginary_wavenumber_per_cm": 56, "bonded_neighbours_Å": {"W65": "Cl69 2.37, Cl70 2.38, Cl66 2.60, Cl68 2.79, W51 2.58, W56 2.58, W55 2.99, W52 3.01", "Cl68": "W56 2.56, W53 2.60, W65 2.79"}, "bader_charges_e": {"W65": 0.81, "Cl68": -0.62}, "work_function_eV": 4.5, "dipole_e_Å": 0.37}, {"state": "the path's end", "is": "a minimum", "energy_eV": -1.58, "lengths_Å": {"W65–Cl68": 4.96}, "bonded_neighbours_Å": {"W65": "Cl70 2.33, Cl69 2.34, W51 2.52, W56 2.53, W52 2.93, W55 2.94", "Cl68": "W57 2.50, W53 2.58, W58 2.59"}, "bader_charges_e": {"W65": 0.51, "Cl68": -0.64}, "work_function_eV": 4.41, "dipole_e_Å": 0.42, "other_bonds_since_the_reactants": "W57–Cl68, W58–Cl68, W61–Cl66 and W62–Cl66 formed, and W51–Cl66, W56–Cl68 and W65–Cl66 parted"}]}, "structures": {"about": "Positions in Å of the reacting groups and the atoms that hold them, with the vacuum along +z. The slab is periodic in its plane, so two bonded atoms may be printed a cell apart. The minima and saddles are r²SCAN+rVV10's.", "the path's start": "W53 6.36 5.17 12.71; W56 7.34 2.62 12.66; W57 9.15 5.18 12.60; W58 8.19 7.74 12.63; W65 6.41 1.31 14.69; Cl68 7.18 3.84 14.89", "the saddle": "W53 6.36 5.18 12.70; W56 7.33 2.61 12.66; W57 9.15 5.17 12.61; W58 8.19 7.74 12.63; W65 6.42 1.29 14.68; Cl68 7.22 3.96 14.83", "the path's end": "W53 6.36 5.20 12.65; W56 7.31 2.58 12.66; W57 9.16 5.13 12.64; W58 8.20 7.73 12.67; W65 6.38 1.29 14.63; Cl68 7.87 6.02 14.58"}, "notes_on_the_results": {"doubts": ["By the path's end, W61–Cl66 and W62–Cl66 formed, and W65–Cl66 parted too. The equation doesn't show that, and the energies include it."]}, "run_times": ["search for the lowest product with the learned potential PET-MAD and D3(BJ), 3 runs (70 atoms): 242 to 315 s each on 16 vCPUs (AMD EPYC, Intel Xeon).", "first guesses at the step's saddles with the learned potential PET-MAD and D3(BJ), 2 runs (70 atoms): 105 to 297 s each on 16 vCPUs (AMD EPYC, Intel Xeon).", "relaxations with a learned potential, and not DFT, 2 runs (70 atoms): 20 to 52 s each on one shared H100.", "checks of the proposed structures with the learned potential PET-MAD and D3(BJ), 3 runs (70 atoms): 15 to 86 s each on 8 vCPUs (AMD EPYC, Intel Xeon).", "r²SCAN+rVV10 relaxation in our DFT code, with the learned potential PET-MAD choosing the steps, 9 runs (64 to 70 atoms): 97 to 1,111 s each on 16 vCPUs (AMD EPYC, Intel Xeon).", "r²SCAN+rVV10 single point in our DFT code, with a search for lower electronic states, 12 runs (64 to 70 atoms): 439 to 1,522 s each on 16 vCPUs (AMD EPYC, Intel Xeon).", "r²SCAN+rVV10 relaxation of a molecule in our DFT code, with the learned potential PET-MAD choosing the steps (6 atoms): 114 s on 8 vCPUs (AMD EPYC).", "r²SCAN+rVV10 single point of a molecule in our DFT code, with a search for lower electronic states (6 atoms): 55 s on 8 vCPUs (AMD EPYC).", "r²SCAN+rVV10 relaxation in our DFT code, with the learned potential PET-MAD choosing the steps, 4 runs (70 atoms): 424 to 978 s each on 32 vCPUs (AMD EPYC, AMD EPYC 9755).", "r²SCAN+rVV10 single point in our DFT code, with a search for lower electronic states, 4 runs (70 atoms): 374 to 749 s each on 32 vCPUs (AMD EPYC 9755).", "search for the step's paths with the learned potential PET-MAD and D3(BJ) (70 atoms): 1,051 s on 16 vCPUs (AMD EPYC).", "searches for saddles and their ends with a learned potential, and not DFT, 3 runs (70 atoms): 31 to 38 s each on one shared H100.", "turning groups about their bonds, with no energies: 2 s on 4 vCPUs (AMD EPYC).", "r²SCAN+rVV10 search for saddles and their ends in our DFT code, with the learned potential PET-MAD choosing the steps (70 atoms): 3,634 s on 16 vCPUs (AMD EPYC).", "rev-vdW-DF2 single point in our DFT code, with a search for lower electronic states, 2 runs (70 atoms): 224 to 350 s each on 16 vCPUs (AMD EPYC, Intel Xeon).", "RPBE single point in our DFT code, with a search for lower electronic states, 2 runs (70 atoms): 453 to 602 s each on 16 vCPUs (Intel Xeon).", "rev-vdW-DF2 single points on 2 structures in our DFT code, with a search for lower electronic states (70 atoms): 700 s on 16 vCPUs (AMD EPYC).", "RPBE single points on 2 structures in our DFT code, with a search for lower electronic states (70 atoms): 1,734 s on 16 vCPUs (Intel Xeon).", "r²SCAN+rVV10 force constants by finite differences in our DFT code, 3 runs (70 atoms): 1,183 to 2,494 s each on 16 vCPUs (Intel Xeon)."]}